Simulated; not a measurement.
{"formula": "Sc8OS3", "space_group": "R-3m", "property": "plasma frequency and Fermi velocity", "method": {"name": "r²SCAN", "program": "The DFT code and BoltzTraP2 26.3.1", "known_error": "In our tests on 28 metals, its plasma frequencies missed the measured ones by 13% in the median and were mostly too high, most of all in the magnets Fe and FeSn, at 1.7 and 2.6 times the measured."}, "notes": ["BoltzTraP2 interpolated the bands from 264 irreducible k-points. The sums over the Fermi surface are at 300 K, without spin–orbit coupling. The plasma frequency is Drude's, unscreened. All electrons are taken to have one mean free path λ, which isn't calculated. Correlations that make electrons heavier are left out.", "These are the figures of the magnetic order that is given, and can change much with that order."], "caution": "The crystal's structure or ground state is in some doubt; see the notes after the results.", "structure": {"cell": {"a": 6.979, "c": 16.581}, "sites": [["Sc", "6c", 0, 0, 0.2453], ["Sc", "18h", 0.1514, 0.8486, 0.0837], ["O", "3a", 0, 0, 0], ["S", "9e", 0.5, 0, 0]], "relaxed_in": "r²SCAN", "starting_structure": "a calculated one from the Alexandria database"}, "values": {"plasma_frequency_eV": 1.91, "rms_fermi_velocity_1e5_m_per_s": 2.04, "resistivity_times_mean_free_path_1e-16_ohm_m2": 30.4, "spin_polarisation_of_current_percent": -8}, "ground_state": {"method": "r²SCAN", "program": "dft", "energy_above_hull_meV_per_atom": 95, "magnetic_order": "ferromagnetic", "kind_of_order_is_decided_in_this_method": false}, "notes_on_the_results": {"notes": ["The resistivity times λ is 29.9 × 10⁻¹⁶ Ω m² in the ab plane and 31.5 along c, with a harmonic mean of 30.4.", "The mean plasma frequency is 1.30 eV for the majority spin and 1.40 eV for the minority spin, which add in squares. In these sums the two spins have 0.25 and 0.40 states per eV and atom, with root-mean-square velocities of 2.25 and 1.91 × 10⁵ m/s. With one relaxation time, the current's spin polarisation is 8%, in favour of the minority spin.", "The remaining notes are on the crystal's structure and ground state.", "The magnetic order is undecided, since a rougher run with opposed spins, which are slight within the atomic spheres, ended near or below parallel spins and wasn't followed up. DFT often gives a metal weak moments that the real one lacks, so this one's may not be real."]}, "run_times": {"this_property": ["r²SCAN single point with band energies, 5 runs (12 atoms, 432 k-points, spin-polarised): from 35 s (bands at 44 k-points) to 98 s (bands at 320 k-points) on 16 vCPUs (AMD EPYC), summing to 5.8 min.", "BoltzTraP2, band interpolation and Boltzmann transport, 3 runs (12 atoms, 15 bands): from 7 s (44 irreducible k-points) to 9 s (264 irreducible k-points) on 4 vCPUs (AMD EPYC), summing to 23 s.", "Together these used 94 vCPU-minutes."]}}